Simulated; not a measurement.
{"property": "formation energy and charge levels of a defect in a 2D semiconductor or insulator", "host": "monolayer SnS₂ (1T)", "formula": "SnS2", "defect": "Cl on a site of S beside a vacancy on a site of S across the layer", "symbol": "Cl_S–v_S(across)", "series": ["Atoms on a site of S, beside a vacancy on a site of S across the layer, in monolayer SnS₂, with what is put in changing", "Monolayers with Cl on the site of an anion beside a vacancy on the site of an anion across the layer, with the host changing"], "method": "Plane-wave PAW DFT in our DFT code, on a free-standing monolayer that repeats only in its plane, with no symmetry and no vibrations. r²SCAN+rVV10 made 60 rough relaxations in a cell of 36 sites at one k-point, from different sites, remade bonds, random moves and net spins, and from the lowest neutral shapes among 120 relaxations in a learned potential. The search had no starts from the learned potential PET-MAD. In 3,051 other cases its starts gave a neutral form over 0.1 eV (4% of a typical gap) below the other first starts' in 1.0%, and such a form of another defect in 2.4%. That test covered only neutral states. r²SCAN+rVV10 relaxed the lowest few at each charge in the main cell of 108 sites at Γ, and HSE06, which has no dispersion here, relaxed the lowest few of those, and each charge's shape at the next. r²SCAN+rVV10 also tried HSE06's lowest. rev-vdW-DF2 relaxed only r²SCAN+rVV10's lowest, or failing that HSE06's. Each of these three functionals has its own lattice, which is held. Forces were brought under 0.025 eV/Å. The charges from −2 to +2 were tried. The screened hybrid is a single point on HSE06's structure. It is r²SCAN with a share of exact exchange that follows the sheet's calculated screening, from 13% at short range to 100% at long range. Spin–orbit coupling is only in the values that name it, which are single points with any moment along the normal. Each listed charge's lowest state in the main cell was tested by our DFT code's search for lower electronic states. A charged cell is corrected to a lone defect by our own form of the dielectric-slab correction (after Komsa and others, Phys. Rev. X 4, 031044), with r²SCAN+rVV10's static polarisabilities and the far atoms' potentials.", "lab_check_and_known_error": "This kind missed its lab check for levels, sites and ionisation energies, and passed it for the type of doping. The levels were measured by tunnelling in Mo and W dichalcogenides on substrates, while these sheets are free, and are themselves uncertain by 0.1 to 0.35 eV. With spin–orbit shifts added, HSE06's one-electron levels missed 21 measured depths by 0.30 eV on average (14% of the gap, against a mark of 10%), mostly by being shallower, and ordered 87% of clearly different pairs rightly. Its charge transition levels missed 12 by 0.29 eV (15%), the screened hybrid's by 0.27 (14%), and both ordered only 55% rightly. HSE06 had the measured type of doping in 24 of 26 cases, and the site, shape or spin in 10 of 14, some of them measured on thicker crystals, and two hosts' ionisation energies missed by 3% on average. Before doubtful measurements were set aside those were 25 of 29, 10 of 15 and, for three hosts, 6%. No formation energy was checked against a measurement. In r²SCAN+rVV10, and mostly in Mo and W dichalcogenides, a cell about twice as large moved formation energies and levels by 0.02 eV on average (under 1% of the mean energy or gap), though a shallow carrier's can move by 0.2. In that functional VASP repeated 49 formation energies to 0.02 eV on average (0.7% of their mean size), and 99 levels to under 0.01 eV (0.3% of the gap). In 59 cases from across this kind, a search with three times the starts found an HSE06 state that was over 0.1 eV lower (4% of a typical gap) at 10 of 195 charges, by up to 0.85 eV, though at none in a Mo or W dichalcogenide.", "definitions": "A defect counts as named while its guests stay near their sites and no other atom leaves its own by most of a bond. Other defects of the same atoms, such as swaps, weren't searched in full. Charge transition levels are thermodynamic, between the lowest shapes and spins found at each charge, and include the weakly screened energy of charging a sheet in vacuum. Of the band gaps, only the screened hybrid's and G₀W₀'s have that energy too, so a level just beyond another method's edge (a negative depth) can be inside a free sheet's gap. The screened hybrid's depths can be a few tenths of an eV too large, as its gap is mostly wider than G₀W₀'s and lacks spin–orbit coupling. A substrate or a dielectric would narrow the gap, and make donors and acceptors shallower. A carrier spreads over the cell if its mean weight on the outer half of the atoms is over 60% of that on all. A charge that is only such a carrier isn't counted, and a method that doesn't hold a charge has no value for its levels. A defect that is positive at mid-gap acts as a donor, and one that is negative as an acceptor, while a neutral one may still be a deep trap. There two charges are given where a level lies within 0.1 eV, and a neutral defect's spread carrier counts as given up. The screening length is 2π times the in-plane polarisability. One-electron levels are Kohn–Sham eigenvalues above that method's valence band, aligned by the far atoms with no charge correction. They're among the ten bands on either side of the last filled one, less those that spread over the cell. Without spin or spin–orbit coupling each holds two electrons. HSE06's solid reservoirs have r²SCAN+rVV10's cells, which are scaled to its own minimum unless they hold layers, chains or molecules. In a limit that is rich in one of the host's elements, the monolayer sets the other's, and no further compound is considered. A method in which the monolayer is unstable against its elements has no such limits. Heights count from the bent sheet, and nearest atoms are in Å from the defect's middle, with z along the normal. Moments are Hirshfeld's. A small v is a vacancy.", "notes": ["At the charge -2, r²SCAN+rVV10 didn't hold a further electron at the defect.", "The charge +3 wasn't tried, and may be stable too."], "host_values": {"lattice_constants_Å": {"HSE06": [3.66], "r²SCAN+rVV10": [3.655], "rev-vdW-DF2": [3.683]}, "bonds_in_HSE06_Å": {"Sn–S": [2.56]}, "band_gap_eV": {"HSE06": 2.52, "screened hybrid": 3.58, "r²SCAN+rVV10": 1.95, "rev-vdW-DF2": 1.48, "r²SCAN+rVV10 with spin–orbit coupling": 1.96, "G₀W₀ from r²SCAN, on HSE06's structure": 3.38}, "valence_band_from_the_vacuum_eV": {"HSE06": -7.44, "screened hybrid": -8.03, "r²SCAN+rVV10": -7.11, "rev-vdW-DF2": -6.95, "r²SCAN+rVV10 with spin–orbit coupling": -7.11}, "static_screening_length_in_r²SCAN+rVV10_Å": 46.2, "carriers_trapped_by_the_perfect_sheet": {"about": "In the same cells and methods, the sheet with no defect was searched for a pair of holes or of electrons that traps itself, from joined atoms and broken bonds, and in HSE06 for a single carrier, from a few distortions. A positive depth means that they are lower trapped than in the band, and a negative one that the state is metastable. No barrier to trapping was calculated, and none of this was checked against a measurement.", "states": [{"carriers": "two holes", "structure_in_HSE06": "Of the host's atoms, these have drawn together: S–S from 3.66 to 2.11 Å. Of the host's atoms, these have drawn apart: S–Sn from 2.56 to 3.73 Å and S–Sn from 2.56 to 3.74 Å. The sheet bends by 0.2 Å across the cell.", "transition": "(+2/0)", "above_the_valence_band_eV": {"HSE06": 0.08, "screened hybrid": 0.51, "r²SCAN+rVV10": -0.37}}]}, "formation_energy_eV_per_formula_unit": {"HSE06": -1.36, "r²SCAN+rVV10": -1.38, "rev-vdW-DF2": -1.11}}, "formation_energy_when_neutral_eV": {"from Cl₂ gas and α-S": {"HSE06": 1.17, "r²SCAN+rVV10": 1.08, "rev-vdW-DF2": 0.53}, "on the two limits": "They are lower bounds, since a guest's own compounds with the host's elements may form first, which can raise them by several eV.", "Sn-rich, with Cl from Cl₂ gas": {"HSE06": -0.19, "r²SCAN+rVV10": -0.3, "rev-vdW-DF2": -0.58}, "S-rich, with Cl from Cl₂ gas": {"HSE06": 1.17, "r²SCAN+rVV10": 1.08, "rev-vdW-DF2": 0.53}}, "energy_to_part_it_into_its_two_neutral_defects_eV": {"HSE06": 0.79, "r²SCAN+rVV10": 0.71, "rev-vdW-DF2": 0.5}, "charge_with_the_Fermi_level_at_mid_gap": {"HSE06": "+1", "screened hybrid": "+1", "r²SCAN+rVV10": "+1", "rev-vdW-DF2": "+1 or 0"}, "charges_stable_within_the_gap": {"HSE06": [2, 1, 0, -1], "screened hybrid": [2, 1, 0, -1]}, "charge_transition_levels": [{"transition": "(+2/+1)", "from_the_vacuum_eV": {"HSE06": -7.06, "screened hybrid": -7.1, "r²SCAN+rVV10": -7.14, "rev-vdW-DF2": -7.21, "r²SCAN+rVV10 with spin–orbit coupling": -7.13}, "above_the_valence_band_eV": {"HSE06": 0.38, "screened hybrid": 0.92, "r²SCAN+rVV10": -0.02, "rev-vdW-DF2": -0.26, "r²SCAN+rVV10 with spin–orbit coupling": -0.02}, "below_the_conduction_band_eV": {"HSE06": 2.14, "screened hybrid": 2.66, "r²SCAN+rVV10": 1.98, "rev-vdW-DF2": 1.75, "r²SCAN+rVV10 with spin–orbit coupling": 1.98}}, {"transition": "(+1/0)", "from_the_vacuum_eV": {"HSE06": -5.91, "screened hybrid": -6.0, "r²SCAN+rVV10": -5.97, "rev-vdW-DF2": -6.17, "r²SCAN+rVV10 with spin–orbit coupling": -5.97}, "above_the_valence_band_eV": {"HSE06": 1.53, "screened hybrid": 2.02, "r²SCAN+rVV10": 1.14, "rev-vdW-DF2": 0.78, "r²SCAN+rVV10 with spin–orbit coupling": 1.14}, "below_the_conduction_band_eV": {"HSE06": 0.99, "screened hybrid": 1.56, "r²SCAN+rVV10": 0.81, "rev-vdW-DF2": 0.71, "r²SCAN+rVV10 with spin–orbit coupling": 0.81}}, {"transition": "(0/-1)", "from_the_vacuum_eV": {"HSE06": -5.39, "screened hybrid": -5.4, "r²SCAN+rVV10": -5.31, "rev-vdW-DF2": -5.55, "r²SCAN+rVV10 with spin–orbit coupling": -5.3}, "above_the_valence_band_eV": {"HSE06": 2.05, "screened hybrid": 2.62, "r²SCAN+rVV10": 1.8, "rev-vdW-DF2": 1.4, "r²SCAN+rVV10 with spin–orbit coupling": 1.81}, "below_the_conduction_band_eV": {"HSE06": 0.47, "screened hybrid": 0.96, "r²SCAN+rVV10": 0.15, "rev-vdW-DF2": 0.09, "r²SCAN+rVV10 with spin–orbit coupling": 0.15}}], "agreement_of_the_methods": "HSE06, r²SCAN+rVV10 and rev-vdW-DF2 agree on the sign of the formation energy from the elements, and span 0.64 eV, or 55% of the largest. HSE06, screened hybrid, r²SCAN+rVV10 and rev-vdW-DF2 agree on its charge at mid-gap, though a level lies close to there. From the vacuum, the 4 functionals' (+2/+1) levels span 0.15 eV, or 6% of HSE06's gap. From the vacuum, the 4 functionals' (+1/0) levels span 0.26 eV, or 10% of HSE06's gap. From the vacuum, the 4 functionals' (0/-1) levels span 0.24 eV, or 10% of HSE06's gap.", "states": [{"charge": 2, "method": "HSE06", "net_spin_μB": 1, "structure": "One Cl lies 0.21 Å outwards and 0.13 Å sideways from a site of S, with 2 Sn at 2.57 and 2.81 Å. From it, that site's other neighbours are 1 Sn at 3.05 Å. A site of S is empty, and around it Sn–Sn is 3.93, 4.11 and 4.15 Å, against 3.66 Å in the perfect sheet. The two sites are 3.59 Å apart. The sheet bends by 0.2 Å across the cell.", "largest_moments_μB": ["Sn 0.35", "S 0.22", "S 0.19", "S 0.07"], "Bader_charges_e": ["Cl -0.62"], "one_electron_levels_in_the_gap_eV": {"HSE06": ["0.76: up, filled, 57% on S, 38% on Sn, 5% on Cl", "2.01: down, empty, 56% on S, 40% on Sn"], "r²SCAN+rVV10 with spin–orbit coupling": ["0.63: filled", "1.42: empty", "1.81 (×2): empty"]}, "charge_correction_eV": 2.39, "nearest_atoms": ["Cl -0.97 0.50 1.71", "Sn -1.09 -1.72 0.40", "Sn 1.07 1.72 -0.21", "Sn -2.81 1.70 -0.05", "Sn 3.05 -1.62 0.30", "S -2.49 -0.53 -1.24", "S 0.96 -2.46 1.53", "S 2.76 -3.54 -1.29", "S -4.52 0.58 1.47", "S 2.81 0.57 1.41", "S -0.88 -3.59 -1.27", "S -0.96 2.66 -1.49", "S 4.59 -0.55 -1.39", "S 0.99 3.67 1.34", "S -2.69 3.71 1.43", "S -2.85 -2.70 1.71", "S 2.90 2.71 -1.59"]}, {"charge": 1, "method": "HSE06", "net_spin_μB": 0, "structure": "One Cl lies 0.29 Å outwards and 0.21 Å sideways from a site of S, with 2 Sn at 2.52 and 2.86 Å. From it, that site's other neighbours are 1 Sn at 3.19 Å. A site of S is empty, and around it Sn–Sn is 3.78, 3.81 and 4.12 Å, against 3.66 Å in the perfect sheet. The two sites are 3.59 Å apart. The sheet bends by 0.3 Å across the cell.", "Bader_charges_e": ["Cl -0.62"], "one_electron_levels_in_the_gap_eV": {"HSE06": ["0.67: filled, 62% on S, 35% on Sn"], "r²SCAN+rVV10 with spin–orbit coupling": ["0.34 (×2): filled", "1.62 (×2): empty"]}, "charge_correction_eV": 0.6, "nearest_atoms": ["Cl -1.02 0.50 1.73", "Sn 1.05 1.44 -0.51", "Sn -1.00 -1.64 0.40", "Sn -2.77 1.72 -0.16", "Sn 3.12 -1.58 0.40", "S -2.47 -0.54 -1.28", "S -4.47 0.61 1.41", "S 1.00 3.50 1.12", "S 2.81 -3.50 -1.22", "S 1.00 -2.46 1.59", "S -0.81 -3.56 -1.24", "S -2.66 3.71 1.35", "S -2.79 -2.67 1.68", "S 4.67 -0.59 -1.37", "S 2.96 0.58 1.48", "S 3.01 2.66 -1.67", "S -1.04 2.72 -1.66"], "next_states_found": [{"higher_by_eV": {"HSE06": 0.07}, "net_spin_μB": 0, "structure": "One Cl lies 0.37 Å outwards and 0.38 Å sideways from a site of S, with 2 Sn at 2.64 and 2.88 Å. From it, that site's other neighbours are 1 Sn at 2.91 Å. A site of S is empty, and around it Sn–Sn is 3.30 and 3.87 (×2) Å, against 3.66 Å in the perfect sheet. The two sites are 3.59 Å apart."}]}, {"charge": 0, "method": "HSE06", "net_spin_μB": 1, "structure": "One Cl lies 0.32 Å outwards and 0.42 Å sideways from a site of S, with 1 Sn at 2.59 Å. From it, that site's other neighbours are 2 Sn at 2.95 Å. A site of S is empty, and around it Sn–Sn is 3.40 and 3.88 (×2) Å, against 3.66 Å in the perfect sheet. The two sites are 3.59 Å apart. The sheet bends by 0.2 Å across the cell.", "largest_moments_μB": ["Sn 0.17", "Sn 0.17", "S 0.10", "S 0.09", "S 0.09", "S 0.08", "S 0.07"], "Bader_charges_e": ["Cl -0.65"], "one_electron_levels_in_the_gap_eV": {"HSE06": ["0.33: up, filled, 64% on S, 28% on Sn, 7% on Cl", "1.41: up, filled, 59% on S, 39% on Sn", "0.67: down, filled, 61% on S, 33% on Sn, 7% on Cl", "2.06: down, empty, 59% on S, 39% on Sn"], "r²SCAN+rVV10 with spin–orbit coupling": ["0.33: filled", "0.54: filled", "1.30: filled", "1.63: empty"]}, "nearest_atoms": ["Cl -1.10 0.63 1.73", "Sn -0.64 -1.59 -0.15", "Sn 1.06 1.35 -0.15", "Sn -2.70 1.56 -0.08", "Sn 3.16 -1.83 0.56", "S -2.64 3.64 1.39", "S -4.47 0.47 1.39", "S -2.48 -2.65 1.34", "S 1.05 3.47 1.34", "S 4.68 -0.74 -1.22", "S 2.98 -3.68 -1.22", "S 3.00 2.47 -1.47", "S -0.64 -3.84 -1.47", "S -0.89 2.55 -1.52", "S -2.66 -0.51 -1.52", "S 2.97 0.39 1.62", "S 1.15 -2.77 1.62"]}, {"charge": -1, "method": "HSE06", "net_spin_μB": 0, "structure": "One Cl lies 0.23 Å outwards and 0.42 Å sideways from a site of S, with 1 Sn at 2.56 Å. From it, that site's other neighbours are 2 Sn at 2.98 Å. A site of S is empty, and around it Sn–Sn is 3.46 and 3.89 (×2) Å, against 3.66 Å in the perfect sheet. The two sites are 3.59 Å apart. The sheet bends by 0.3 Å across the cell.", "Bader_charges_e": ["Cl -0.65"], "one_electron_levels_in_the_gap_eV": {"HSE06": ["0.50: filled, 65% on S, 28% on Sn, 7% on Cl", "1.42: filled, 61% on S, 37% on Sn"], "r²SCAN+rVV10 with spin–orbit coupling": ["0.48 (×2): filled", "1.35 (×2): filled"]}, "charge_correction_eV": 0.59, "nearest_atoms": ["Cl -1.09 0.64 1.56", "Sn 1.10 1.36 -0.32", "Sn -0.64 -1.64 -0.30", "Sn -2.70 1.55 -0.22", "Sn 3.14 -1.82 0.61", "S -2.64 3.62 1.30", "S -4.46 0.47 1.30", "S 1.05 3.49 1.24", "S -2.51 -2.66 1.25", "S 2.97 -3.68 -1.19", "S 4.67 -0.74 -1.20", "S 3.03 0.40 1.66", "S 1.17 -2.83 1.68", "S -2.74 -0.50 -1.66", "S -0.94 2.63 -1.66", "S -0.65 -4.00 -1.52", "S 3.14 2.56 -1.53"]}], "run_times": ["r²SCAN+rVV10 single point in our DFT code (36 atoms): 12 s on 4 vCPUs (AMD EPYC).", "r²SCAN+rVV10 rough relaxations of the search, up to eight in turn, in our DFT code, 12 runs (35 atoms): 67 to 1,055 s each on 4 vCPUs (AMD EPYC 9755).", "relaxations with a learned potential, and not DFT (35 atoms): 3 s on one shared H100.", "r²SCAN+rVV10 single point in our DFT code, 6 runs (107 to 108 atoms): 27 to 134 s each on 16 vCPUs (AMD EPYC, AMD EPYC 9755).", "r²SCAN+rVV10 relaxation in our DFT code, 8 runs (107 atoms): 103 to 472 s each on 16 vCPUs (AMD EPYC 9755, Intel Xeon 6975P-C).", "HSE06 single point in our DFT code (108 atoms): 14 s on one H100.", "HSE06 relaxation in our DFT code, 13 runs (107 atoms): 14 to 43 s each on one H100.", "HSE06 search for a lower electronic state in our DFT code, 5 runs (107 atoms): 24 to 36 s each on one H100.", "r²SCAN+rVV10 search for a lower electronic state in our DFT code, 4 runs (107 atoms): 154 to 335 s each on 16 vCPUs (AMD EPYC 9755).", "screened hybrid single point in our DFT code (108 atoms): 26 s on one H200.", "screened hybrid single point with a search for a lower electronic state in our DFT code, 4 runs (107 atoms): 35 to 78 s each on one H100.", "rev-vdW-DF2 single point in our DFT code (108 atoms): 23 s on 16 vCPUs (AMD EPYC).", "rev-vdW-DF2 relaxation with a search for a lower electronic state in our DFT code, 4 runs (107 atoms): 66 to 297 s each on 16 vCPUs (AMD EPYC 9755, Intel Xeon 6975P-C).", "r²SCAN+rVV10 spin–orbit single point in our DFT code (108 atoms): 13 s on one H200.", "r²SCAN+rVV10 spin–orbit single point with a search for a lower electronic state in our DFT code, 4 runs (107 atoms): 11 to 29 s each on one H100."]}